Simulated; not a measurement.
{"formula": "CaIrO3", "space_group": "Cmcm", "property": "the elastic constants, and the bulk, shear and Young's moduli", "method": {"name": "small strains, starting from the crystal as relaxed in rev-vdW-DF2", "program": "VASP 6.6.1", "run_in": "rev-vdW-DF2", "as_run": ["VASP strained the relaxed crystal, in rev-vdW-DF2."], "in_general": "The cell is strained slightly along each independent direction, its atoms are relaxed, and the elastic constants are read from the stresses, in the ground state's own method and magnetic order. The moduli are Hill's means for a dense polycrystal at 0 K. They say how a perfect crystal gives at first, and nothing of when it yields or breaks. Our DFT code, VASP or ABINIT gives the forces and stresses, and our own scripts fit the constants to them. Outside our DFT code they also relax the atoms, and they correct VASP's stress for its cutoff.", "caveats": ["The ground state's runs didn't search the filling of the open d or f shell, so a state of lower energy, perhaps with a gap, may have been missed."]}, "notes": ["VASP strained the relaxed crystal, in rev-vdW-DF2."], "values": {"bulk_modulus_in_GPa": null, "shear_modulus_in_GPa": null, "Young's_modulus_in_GPa": null}, "structure": {"cell": {"a": 3.187, "b": 9.751, "c": 7.295}, "sites": [["Ca", "4c", 0, 0.2483, 0.25], ["Ir", "4a", 0, 0, 0], ["O", "4c", 0, 0.9219, 0.25], ["O", "8f", 0, 0.3732, 0.5502]], "relaxed_in": "rev-vdW-DF2", "starting_structure": "a measured one from the Crystallography Open Database"}, "notes_on_the_results": {"notes": ["Stiffness: no result. A strained cell's calculation didn't finish."]}, "run_times": {"this_calculation": ["The learned potential PET-OMat, finite-difference Hessian to precondition DFT's relaxation (20 atoms): 16 s on 4 vCPUs (AMD EPYC).", "VASP, rev-vdW-DF2 relaxation in a fixed cell for the elastic constants, unfinished (20 atoms, 1,296 k-points, spin-polarised): 7.5 h on 32 vCPUs (Intel Xeon).", "Together these used 239 vCPU-hours."]}}